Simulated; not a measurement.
{"formula": "LaNi3As2", "space_group": "C2/m", "property": "electric field gradients and quadrupole couplings", "method": {"name": "r²SCAN", "program": "our DFT code", "known_error": "In our tests on 74 crystals, 83 quadrupole couplings of various elements lay typically 10% from the measured ones, and within 25% four times in five, though small ones can be far off."}, "notes": ["The gradients are for atoms at rest. Vzz is the tensor's principal value of largest size. A coupling is the size of eQVzz/h, for the isotope's tabulated quadrupole moment Q (Stone, IAEA, INDC(NDS)-0833, 2021). A site's number counts its element's sites in the structure's order."], "caution": "Some of these results are doubtful; see the notes after them.", "values": {"sites": {"La": {"Vzz_1e21_V_per_m2": -4.07, "asymmetry": 0.19, "isotope": "139La", "quadrupole_coupling_size_MHz": 20.3, "highest_NQR_line_MHz": 4.33}, "Ni1": {"Vzz_1e21_V_per_m2": -2.05, "asymmetry": 0.55, "isotope": "61Ni", "quadrupole_coupling_size_MHz": 8.03, "highest_NQR_line_MHz": 4.21}, "Ni2": {"Vzz_1e21_V_per_m2": 1.3, "asymmetry": 0.35, "isotope": "61Ni", "quadrupole_coupling_size_MHz": 5.1, "highest_NQR_line_MHz": 2.6}, "Ni3": {"Vzz_1e21_V_per_m2": 1.31, "asymmetry": 0.61, "isotope": "61Ni", "quadrupole_coupling_size_MHz": 5.12, "highest_NQR_line_MHz": 2.71}, "As1": {"Vzz_1e21_V_per_m2": -4.14, "asymmetry": 0.63, "Vzz_axis": "at 28° to its shortest bond (to Ni)", "isotope": "75As", "quadrupole_coupling_size_MHz": 31.1, "highest_NQR_line_MHz": 16.6}, "As2": {"Vzz_1e21_V_per_m2": 15.0, "asymmetry": 0.13, "Vzz_axis": "at 60° to its shortest bond (to Ni)", "isotope": "75As", "quadrupole_coupling_size_MHz": 113, "highest_NQR_line_MHz": 56.7}}}, "structure": {"cell": {"a": 15.1, "b": 3.938, "c": 7.186, "beta": 114.63}, "sites": [["La", "4i", 0.1493, 0, 0.0687], ["Ni", "4i", 0.0399, 0, 0.385], ["Ni", "4i", 0.3118, 0, 0.5509], ["Ni", "4i", 0.4076, 0, 0.3441], ["As", "4i", 0.1892, 0, 0.6716], ["As", "4i", 0.4758, 0, 0.7876]], "relaxed_in": "r²SCAN", "starting_structure": "a calculated one from the Alexandria database"}, "ground_state": {"method": "r²SCAN", "program": "our DFT code", "energy_above_hull_meV_per_atom": 65, "magnetic_order": "none"}, "notes_on_the_results": {"notes": ["By Löwdin's projections, As1's p orbital along the axis of Vzz holds 1.32 electrons, and the two across it 1.28 each on average; As2's p orbital along the axis of Vzz holds 1.15 electrons, and the two across it 1.33 each on average. These counts move charge from anions to cations, so they compare only between sites with like neighbours, and to about 0.03 electron. In our tests an imbalance of under 0.2 electron followed the gradient poorly.", "The gradient at Ni1, Ni2 and Ni3 is less sure than the known error says. In our repeats of gradients over 0.3 × 10²¹ V/m² that passed our other checks, our DFT code's and VASP's sizes differed by over a quarter at 17 of 48 sites of Ni and 12 of 44 of Ir, against 4% of all others.", "At La, Ni1, Ni2 and Ni3, a coarser mesh of k-points may change the gradient by up to a quarter, or by 0.04 × 10²¹ V/m² where it is small."]}, "run_times": {"this_property": ["Our DFT code, r²SCAN single point with electric field gradients, 2 runs (12 atoms): 22 s (480 k-points) and 44 s (1,024 k-points) on 16 vCPUs (AMD EPYC).", "Our DFT code, r²SCAN single point (12 atoms, 480 k-points): 34 s on 16 vCPUs (AMD EPYC).", "Together these used 27 vCPU-minutes."]}}